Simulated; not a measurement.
{"material": "amorphous SiO₂/largely crystalline HfO₂ with an oxide layer of 50% Sc and 50% V", "family": "dipole layers between amorphous silica and largely crystalline hafnia", "design": {"dopant": "Sc", "codopant": "V", "share": 50}, "added_cations_1e14_per_cm2": {"Sc": 3.63, "V": 3.63}, "method": "Learned potentials made this structure. NEP89 quenched the two films, and PET-MAD relaxed them, and then, with every mass set to 25 u, melted the middle of the stack at 5000 K, held it at 3200 K for 4.5 ps, cooled it to 1400 K in 9 ps and then to 100 K, and relaxed it. r²SCAN at 500 eV (PAW, Γ point, dipole correction) then relaxed it for up to 12 steps, towards 0.12 eV/Å. Atoms tagged 0 stayed where the potentials put them, and those tagged 2 moved as one body. The undoped stacks' and crystalline oxides' values were calculated beforehand in the DFT code, with the same PAW files. A threshold shift is the vacuum step of a blank, which is the same stack with a layer of HfO₂, less this stack's.", "check_against_measurements": "This method missed its check: for six elements, differences between mean shifts were 0.32 V off, where 0.25 was allowed and predicting no change gives 0.44. That supports a large change's direction, and not its size. The other quantities are unchecked. Measured with Sc alone, in other stacks: −0.05 V for a whole film of its oxide, with fixed charge taken out (Adachi et al., ECS Transactions 11(4), 157, 2007). No measured shift was compared for V.", "limits": "There is no silicon channel, gate metal or fixed charge, and the layer was put at the interface by hand. The potentials have no explicit long-range electrostatics. PET-MAD's energies favour large dipoles more than r²SCAN's do, so it probably exaggerates differences between layers. The slab's free faces can set its gap. The melt's height is fixed by an assumed volume for each oxide, which the added thickness mostly repeats.", "note": "This is one small glass. Its step scatters from glass to glass by 0.6 to 1.2 V, depending on the layer, so only the mean of many is a prediction. A state's shares are as the DFT code divides it among the atoms, and another division would give other shares.", "zero_of_the_shifts": "The blank only adds HfO₂ to HfO₂, which should shift nothing, yet its vacuum step lies 0.26 ± 0.05 V from that of the stack with no layer, for an unknown cause. So the zero of these shifts is unsure by about that much, and those from the blank were mostly more negative than the measured ones. This layer's mean shift is negative from the blank and positive from the stack with no layer, so the calculation doesn't show which way it moves a threshold.", "threshold_shift_of_all_cells_V": {"mean": -0.174, "standard_error": 0.071, "cells": 126, "mean_from_the_stack_with_no_layer": 0.092}, "r2SCAN": {"vacuum_step_hafnia_less_silica_eV": -2.401, "slab_gap_eV": 1.984, "highest_filled_state_shares": {"O": 0.94, "Si": 0.04, "Hf": 0.0, "Sc": 0.02, "V": 0.0}, "lowest_empty_state_shares": {"O": 0.27, "Si": 0.0, "Hf": 0.04, "Sc": 0.0, "V": 0.68}, "threshold_shift_V": 0.809, "largest_force_left_eV_per_angstrom": 0.108, "dopants": {"Sc": {"effective_coordination_number": 4.56, "oxygen_bond_angstrom": 2.053, "share_of_its_oxygens_on_Si": 0.21, "share_of_its_oxygens_on_Hf": 0.42}, "V": {"effective_coordination_number": 3.89, "oxygen_bond_angstrom": 1.711, "share_of_its_oxygens_on_Si": 0.0, "share_of_its_oxygens_on_Hf": 0.56}}, "Si_O_Si_bridges": 45, "oxygens_on_one_Si": 6, "O_O_bonds": 0}, "structure_from_the_learned_potentials": {"cell_angstrom": [10.5, 10.5, 29.0], "elements": "O O O Si O Si O Si O O O Si Si O Si O Si O O Si O O O Si Si O O O Si Si O Si O Si O Si O Si O Si O O Si O Si O O O O Si O O O O O O O O O O Si O Si O Si O O O O O Si O O O O O Hf O Hf Hf Hf Hf O O O O Hf O O Hf O O Hf O O Hf O O Hf O O O Hf O O O O Hf O Hf Hf O O O Hf O Hf O Hf O Hf O O Hf O O O O O O O O O O Hf Hf O Hf O Hf O O Hf O O Sc O Sc O V O O O O O O O O Sc V V O O O O O Sc V", "tags": "000101100101110000010110110111000110101010011011010010101100001101010001111121112211212122222212221121112121221222111212111222212112112122122112111111111111111111111111", "positions_angstrom": [[5.747, 2.725, 7.475], [1.735, 3.892, 5.506], [0.318, 4.396, 7.653], [6.298, 3.037, 8.93], [6.294, 5.914, 7.335], [4.406, 2.754, 11.154], [0.225, 3.845, 10.209], [0.259, 4.372, 6.025], [9.318, 0.576, 5.245], [7.855, 5.987, 12.512], [5.131, 6.697, 5.239], [9.805, 7.623, 10.51], [0.376, 5.1, 9.157], [0.501, 2.165, 12.212], [8.843, 1.992, 5.905], [10.344, 5.91, 5.622], [7.461, 5.685, 8.437], [9.013, 8.357, 5.885], [1.593, 8.544, 7.609], [7.074, 9.148, 10.636], [6.5, 4.325, 5.284], [5.896, 9.155, 9.462], [9.716, 6.495, 14.537], [5.953, 2.95, 5.886], [1.816, 7.807, 9.067], [6.525, 8.092, 11.735], [3.918, 0.04, 8.472], [10.005, 4.602, 12.642], [9.403, 6.074, 12.996], [4.412, 9.003, 8.806], [9.634, 3.344, 5.415], [9.035, 6.769, 6.087], [1.346, 0.962, 8.277], [3.986, 5.361, 12.664], [5.8, 2.141, 11.851], [6.416, 5.857, 5.706], [0.639, 8.394, 10.014], [2.049, 9.017, 6.126], [6.984, 1.737, 9.559], [10.226, 0.905, 8.308], [7.007, 6.298, 9.887], [4.352, 7.884, 7.578], [3.193, 3.701, 6.234], [1.662, 6.166, 9.027], [6.696, 6.491, 11.495], [0.735, 9.336, 5.269], [3.212, 8.357, 9.735], [5.367, 5.749, 11.919], [9.304, 1.963, 7.474], [7.223, 1.663, 11.166], [8.743, 6.346, 7.659], [9.842, 10.011, 7.581], [4.17, 5.204, 14.283], [4.4, 3.028, 5.321], [8.521, 8.537, 10.144], [3.531, 5.275, 6.715], [5.047, 3.521, 9.83], [3.672, 3.88, 12.077], [7.236, 1.981, 5.57], [2.794, 10.474, 6.234], [9.833, 9.723, 5.981], [7.792, 6.409, 5.131], [10.002, 3.294, 11.642], [8.463, 2.667, 11.572], [3.943, 6.858, 6.342], [10.075, 0.941, 9.893], [7.516, 4.09, 8.754], [9.772, 6.133, 9.825], [2.828, 7.73, 5.528], [3.059, 2.506, 7.357], [2.815, 0.906, 7.586], [7.384, 0.055, 11.364], [4.091, 5.519, 17.594], [7.563, 1.524, 15.866], [9.104, 2.342, 20.193], [4.119, 8.248, 18.213], [0.402, 5.601, 23.438], [7.294, 2.911, 18.22], [5.868, 9.133, 18.422], [0.241, 5.99, 19.711], [2.153, 8.266, 22.334], [7.401, 5.602, 23.438], [1.08, 5.623, 16.641], [2.235, 5.782, 19.77], [7.403, 6.854, 21.855], [2.299, 3.521, 15.971], [9.151, 8.265, 22.337], [5.695, 5.517, 19.562], [7.4, 4.13, 22.051], [5.649, 3.014, 22.341], [0.401, 9.381, 22.051], [9.15, 4.454, 23.866], [7.403, 0.35, 23.444], [7.399, 1.604, 21.863], [1.551, 10.094, 12.419], [0.402, 0.349, 23.445], [5.656, 9.703, 23.866], [2.152, 4.452, 23.868], [3.053, 5.434, 15.856], [2.205, 2.549, 20.245], [7.404, 9.383, 22.047], [5.711, 8.022, 20.231], [7.303, 1.524, 19.76], [6.432, 10.278, 13.998], [5.646, 1.646, 23.817], [2.209, 7.077, 15.077], [2.15, 6.894, 23.806], [0.334, 7.439, 15.93], [5.651, 6.897, 23.808], [3.9, 5.602, 23.437], [0.456, 3.774, 16.876], [3.898, 4.129, 22.048], [9.149, 9.701, 23.869], [9.153, 1.644, 23.817], [3.964, 1.607, 19.742], [9.079, 8.013, 20.261], [0.447, 1.984, 19.526], [2.149, 1.642, 23.819], [9.242, 8.926, 18.422], [5.649, 4.456, 23.863], [3.918, 6.758, 19.553], [8.864, 5.308, 19.955], [1.453, 1.016, 14.965], [2.149, 3.012, 22.343], [0.401, 6.854, 21.853], [3.902, 6.854, 21.853], [2.154, 9.7, 23.864], [6.119, 9.455, 16.397], [9.154, 6.895, 23.81], [0.361, 10.237, 19.168], [2.269, 8.385, 20.083], [0.401, 1.602, 21.861], [7.433, 7.814, 18.231], [4.055, 2.636, 18.009], [9.149, 3.014, 22.342], [7.442, 6.607, 19.863], [3.898, 1.603, 21.861], [5.654, 8.266, 22.334], [2.92, 0.342, 18.479], [3.904, 0.349, 23.444], [3.906, 9.382, 22.05], [7.902, 10.445, 18.714], [5.397, 4.068, 18.176], [0.401, 4.129, 22.051], [3.264, 1.688, 10.782], [2.702, 1.613, 16.472], [4.298, 0.87, 15.542], [1.382, 1.019, 10.883], [2.89, 6.522, 12.4], [5.12, 9.986, 14.99], [4.065, 8.936, 14.195], [10.032, 7.318, 12.102], [5.615, 2.831, 20.142], [9.433, 0.259, 13.948], [0.845, 1.882, 17.554], [0.785, 8.959, 14.524], [5.522, 0.303, 19.557], [1.58, 8.788, 17.26], [8.042, 10.151, 15.226], [0.626, 0.05, 13.866], [1.917, 9.434, 18.727], [9.093, 3.792, 16.139], [9.296, 8.964, 16.391], [0.321, 4.024, 18.843], [6.234, 4.052, 16.271], [10.309, 7.166, 18.133], [2.414, 8.156, 13.34], [7.598, 3.05, 16.488]]}, "structure_after_r2SCAN": {"cell_angstrom": [10.5, 10.5, 29.0], "elements": "O O O Si O Si O Si O O O Si Si O Si O Si O O Si O O O Si Si O O O Si Si O Si O Si O Si O Si O Si O O Si O Si O O O O Si O O O O O O O O O O Si O Si O Si O O O O O Si O O O O O Hf O Hf Hf Hf Hf O O O O Hf O O Hf O O Hf O O Hf O O Hf O O O Hf O O O O Hf O Hf Hf O O O Hf O Hf O Hf O Hf O O Hf O O O O O O O O O O Hf Hf O Hf O Hf O O Hf O O Sc O Sc O V O O O O O O O O Sc V V O O O O O Sc V", "tags": "000101100101110000010110110111000110101010011011010010101100001101010001111121112211212122222212221121112121221222111212111222212112112122122112111111111111111111111111", "positions_angstrom": [[5.747, 2.725, 7.475], [1.735, 3.892, 5.506], [0.318, 4.396, 7.653], [6.29, 3.048, 8.92], [6.294, 5.914, 7.335], [4.371, 2.755, 11.106], [0.225, 3.805, 10.206], [0.259, 4.372, 6.025], [9.318, 0.576, 5.245], [7.655, 5.775, 12.328], [5.131, 6.697, 5.239], [9.735, 7.567, 10.456], [0.368, 5.068, 9.151], [0.402, 2.109, 12.211], [8.843, 1.992, 5.905], [10.344, 5.91, 5.622], [7.461, 5.685, 8.437], [9.013, 8.357, 5.885], [1.593, 8.544, 7.609], [7.052, 9.128, 10.608], [6.5, 4.325, 5.284], [5.855, 9.129, 9.476], [9.226, 6.389, 14.422], [5.953, 2.95, 5.886], [1.792, 7.781, 9.055], [6.573, 8.074, 11.745], [3.918, 0.04, 8.472], [9.907, 4.548, 12.606], [9.161, 5.961, 12.872], [4.382, 8.995, 8.8], [9.634, 3.344, 5.415], [9.035, 6.769, 6.087], [1.346, 0.962, 8.277], [3.737, 5.427, 12.462], [5.755, 2.147, 11.825], [6.416, 5.857, 5.706], [0.6, 8.315, 10.021], [2.049, 9.017, 6.126], [6.938, 1.722, 9.533], [10.226, 0.905, 8.308], [6.914, 6.334, 9.824], [4.352, 7.884, 7.578], [3.193, 3.701, 6.234], [1.638, 6.143, 9.016], [6.539, 6.483, 11.405], [0.735, 9.336, 5.269], [3.176, 8.351, 9.724], [5.118, 5.92, 11.78], [9.304, 1.963, 7.474], [7.165, 1.642, 11.135], [8.743, 6.346, 7.659], [9.842, 10.011, 7.581], [3.826, 5.346, 14.09], [4.4, 3.028, 5.321], [8.488, 8.519, 10.077], [3.531, 5.275, 6.715], [5.036, 3.539, 9.809], [3.595, 3.887, 11.976], [7.236, 1.981, 5.57], [2.794, 10.474, 6.234], [9.833, 9.723, 5.981], [7.792, 6.409, 5.131], [9.936, 3.246, 11.598], [8.399, 2.646, 11.532], [3.943, 6.858, 6.342], [10.038, 0.954, 9.882], [7.516, 4.09, 8.754], [9.72, 6.064, 9.807], [2.828, 7.73, 5.528], [3.059, 2.506, 7.357], [2.815, 0.906, 7.586], [7.349, 0.038, 11.325], [3.527, 5.48, 17.285], [7.05, 1.487, 15.509], [8.514, 2.308, 19.834], [3.571, 8.192, 17.827], [-0.195, 5.532, 23.073], [6.716, 2.855, 17.846], [5.291, 9.102, 18.059], [-0.315, 5.958, 19.344], [1.556, 8.196, 21.969], [6.804, 5.532, 23.073], [0.604, 5.634, 16.455], [1.667, 5.743, 19.435], [6.806, 6.785, 21.49], [1.748, 3.526, 15.566], [8.554, 8.196, 21.972], [5.143, 5.473, 19.212], [6.803, 4.061, 21.686], [5.052, 2.945, 21.976], [-0.196, 9.311, 21.686], [8.553, 4.384, 23.501], [6.806, 0.28, 23.079], [6.802, 1.534, 21.498], [1.231, 10.044, 12.202], [-0.196, 0.279, 23.08], [5.059, 9.633, 23.501], [1.554, 4.382, 23.503], [2.531, 5.413, 15.533], [1.613, 2.501, 19.892], [6.807, 9.313, 21.682], [5.127, 7.983, 19.868], [6.717, 1.498, 19.394], [5.884, 10.273, 13.659], [5.049, 1.577, 23.452], [1.63, 6.994, 14.712], [1.553, 6.825, 23.441], [-0.157, 7.442, 15.675], [5.054, 6.828, 23.443], [3.303, 5.532, 23.072], [-0.076, 3.799, 16.505], [3.301, 4.059, 21.683], [8.552, 9.631, 23.504], [8.556, 1.575, 23.452], [3.382, 1.578, 19.386], [8.474, 7.992, 19.909], [-0.14, 1.997, 19.138], [1.552, 1.572, 23.454], [8.634, 8.917, 18.064], [5.052, 4.387, 23.498], [3.354, 6.708, 19.165], [8.295, 5.287, 19.558], [0.975, 0.918, 14.742], [1.552, 2.942, 21.978], [-0.196, 6.784, 21.488], [3.305, 6.785, 21.488], [1.557, 9.63, 23.499], [5.592, 9.43, 16.054], [8.557, 6.826, 23.445], [-0.214, 10.226, 18.775], [1.701, 8.364, 19.713], [-0.196, 1.532, 21.496], [6.863, 7.786, 17.865], [3.462, 2.637, 17.671], [8.552, 2.944, 21.977], [6.868, 6.577, 19.492], [3.301, 1.533, 21.496], [5.057, 8.196, 21.969], [2.354, 0.313, 18.142], [3.306, 0.28, 23.079], [3.309, 9.312, 21.685], [7.322, 10.429, 18.373], [4.847, 4.025, 17.833], [-0.196, 4.059, 21.686], [3.252, 1.666, 10.744], [2.196, 1.635, 16.157], [3.79, 0.866, 15.246], [1.344, 1.061, 10.817], [2.567, 6.475, 12.093], [4.586, 9.971, 14.674], [3.511, 8.902, 13.942], [9.861, 7.237, 12.061], [5.028, 2.8, 19.787], [8.987, 0.293, 13.642], [0.3, 1.91, 17.186], [0.247, 8.93, 14.211], [4.932, 0.282, 19.174], [1.101, 8.798, 16.877], [7.543, 10.12, 14.808], [0.186, 0.032, 13.576], [1.332, 9.422, 18.369], [8.529, 3.79, 15.826], [8.752, 8.959, 16.053], [-0.252, 4.0, 18.49], [5.642, 3.998, 15.923], [9.802, 7.223, 17.826], [1.894, 8.082, 13.001], [7.035, 3.021, 16.11]]}, "run_times": ["melt and quench of 2 cells with the learned potential PET-MAD, 64 runs (168 atoms): 1,994 to 5,073 s each on 4 vCPUs (AMD EPYC, Intel Xeon).", "r²SCAN relaxation, 128 runs (168 atoms): 128 to 999 s each on 16 vCPUs (AMD EPYC, Intel Xeon).", "HSE06 single point, 4 runs (168 atoms): 721 to 1,553 s each on 16 vCPUs (AMD EPYC, Intel Xeon)."]}